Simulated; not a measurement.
{"formula": "Y6Ru2In", "space_group": "Immm", "property": "surface energy and work function", "of": {"face": "(1 0 1)", "terminations": ["In, with Ru at 0.86 Å beneath it as cut", "Ru, with Y at 0.14 Å beneath it as cut"]}, "method": {"name": "r²SCAN on a slab", "program": "dft", "known_error": "In our r²SCAN tests, work functions were 0.2 eV too low on average and up to 0.7 (37 faces of 16 crystals), and five elements' mean surface energies within 21% of measurement; compounds' are untested."}, "notes": ["The surface stress is rough: in our test on one face of a metal, it went from 0.8 to 1.9 N/m with the mesh and the thickness.", "The cut breaks 17.8 Y–Y (3.55 to 3.85 Å), 8.9 Y–In (3.35 to 3.66 Å), 5.9 Y–Ru (2.97 Å) and 1.5 Ru–Ru (2.57 Å) bonds per nm², for the two new faces together.", "The slab's two sides differ, so its energy and stress are their means, and any pair of numbers is in the order of the terminations.", "The slab is bare and stoichiometric. A learned potential (PET-OMat) chose its cut and starting positions, from which r²SCAN relaxed it, with its middle held. A reconstruction may have been missed, and no other thickness was tried."], "values": {"mean_surface_energy_J_per_m2": 1.12, "work_function_eV": [3.94, 3.36], "mean_tensile_surface_stress_averaged_over_directions_N_per_m": 0.6, "outer_atoms_move_out_from_slab_middle_A": [{"In": -0.33}, {"Ru": -0.2}]}, "structure": {"cell": {"a": 9.413, "b": 9.631, "c": 10.406}, "sites": [["Y", "8l", 0, 0.2964, 0.2395], ["Y", "8m", 0.185, 0, 0.1717], ["Y", "8n", 0.2855, 0.3168, 0], ["Ru", "4g", 0, 0.1743, 0], ["Ru", "4i", 0, 0, 0.3768], ["In", "2b", 0, 0.5, 0.5], ["In", "2d", 0.5, 0, 0.5]], "relaxed_in": "r²SCAN", "starting_structure": "a calculated one from the Alexandria database", "slab": {"atoms": 36, "thickness_A": 14.0, "surface_cell": {"a": 8.51, "b": 8.51, "gamma": 68.9}}}, "ground_state": {"method": "r²SCAN", "program": "dft", "energy_above_hull_meV_per_atom": 4, "magnetic_order": "none"}, "notes_on_the_results": {"notes": ["Another cut of this face gives 1.12 J/m²."]}, "run_times": {"this_property": ["The learned potential PET-OMat, first guess at the structure, which DFT may not use (18 atoms): 7 s on 4 vCPUs (AMD EPYC).", "The learned potential PET-OMat, screening and relaxations of candidate slabs, 3 runs (at most 112 atoms): from 2.1 min (1 face) to 4.5 min (12 faces) on 16 vCPUs, summing to 8.9 min.", "r²SCAN relaxation in a fixed cell, 5 runs (cell with vacuum): from 53 s (36 atoms, 25 k-points, 5 steps) to 6.5 min (72 atoms, 15 k-points, 6 steps) on 16 vCPUs, summing to 13 min.", "r²SCAN single point, 10 runs: from 40 s (18 atoms, 490 k-points) to 2.6 min (72 atoms, 28 k-points, cell with vacuum) on 16 vCPUs, summing to 13 min.", "Together these used 9.5 vCPU-hours.", "These runs were for 5 cuts of its faces together."]}}